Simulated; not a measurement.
{"formula": "SrZn4Si3", "space_group": "P4/mmm", "property": "optical response and colour of a metal", "method": {"name": "r²SCAN", "program": "dft", "known_error": "In our tests on 21 metals, its reflectance near 633 nm missed the measured one by 4 percentage points in the median, but by 19 to 28 in copper, TiN and AuAl₂, and in an earlier test by 38 in VN."}, "notes": ["The spectrum is that of independent particles, without local fields or spin–orbit coupling. The free electrons' damping isn't calculated, but taken as 0.1 eV. The transitions between bands are smeared by 0.1 eV, and their lifetimes, which would smooth peaks and dips, are left out.", "A reflectance is a flat surface's at normal incidence, and the colour is that of its mirror reflection in daylight. They and ε are means over polarisations. The film is free-standing and has that mean ε, and the sunlight is AM1.5G. The sphere is far smaller than the wavelength, and a value for a range is a mean over photon energy.", "The lowest plasmon is taken as the first energy at which ε₁ rises through zero with an ε₂ under 2, or under 5 if that zero is sharp. The strongest peak of energy loss can lie far higher. Over 8 eV ε₁ often grazes zero, so the plasmon can be many eV wide, and another zero could have counted. Its energy hasn't been tested against measurement."], "values": {"unscreened_plasma_energy_of_free_electrons_eV": 3.71, "least_unscreened_plasma_energy_over_polarisations_eV": 3.4, "polarisation_of_plasmon_and_onset": "across c", "lowest_plasmon_eV": 14.19, "interband_onset_eV": null, "reflectance_percent": {"450 nm": 56, "550 nm": 55, "633 nm": 55, "650 nm": 55}, "permittivity_at_633_nm": {"ε1": 8.0, "ε2": 27}, "interband_ε2": {"0.5 eV": 54, "0.75 eV": 20, "1 eV": 11, "1.25 eV": 10, "1.5 eV": 16, "2 eV": 26, "3 eV": 24, "5 eV": 6.6}, "colour_CIELAB": {"L*": 79, "a*": 0, "b*": -2, "C*": 2}, "sunlight_absorbed_by_an_opaque_piece_percent": 46, "daylight_through_a_10_nm_film_percent": 17, "width_of_hyperbolic_range_eV": 0.0, "absorption_of_a_small_sphere_in_water_um2_per_um3": {"400 to 700 nm": 9.2, "700 to 1350 nm": 4.7}, "mean_interband_ε2_from_800_to_2500_nm": 18}, "structure": {"cell": {"a": 4.333, "c": 7.701}, "sites": [["Sr", "1a", 0, 0, 0], ["Zn", "4i", 0, 0.5, 0.3231], ["Si", "1b", 0, 0, 0.5], ["Si", "2h", 0.5, 0.5, 0.1549]], "relaxed_in": "r²SCAN", "starting_structure": "a calculated one from the Alexandria database"}, "ground_state": {"method": "r²SCAN", "program": "dft", "energy_above_hull_meV_per_atom": 61, "magnetic_order": "none"}, "notes_on_the_results": {"notes": ["The free electrons' plasma energy is 3.71 eV (3.9 across c and 3.4 along c). The plasmon is given for light polarised across c, where the crystal conducts best. That polarisation's ε₁ first rises through zero at 1.08 eV, but with an ε₂ of 14 that is too damped to count as a plasmon. The lowest zero that is sharp, or has little loss, is the plasmon at 14.19 eV.", "Up to 8 eV, the mean ε₂ of the transitions between bands has a local peak of 29 at 1.8 eV. For light polarised across c, the ε₂ of the transitions between bands is already over 1 at 0.3 eV, the lowest energy that is looked at, so no onset is given. A clear window, in which it stays under 1 just above the plasmon, is looked for only where the plasmon lies under 5 eV.", "At 633 nm, depending on the polarisation, it reflects 57% across c and 49% along c, a contrast of 8 points.", "Between 0.5 and 5 eV, a small sphere of it in water absorbs with its most prominent peak at 0.95 eV, where its cross-section for each volume is 7.8 μm² per μm³ and ε is −0.27 + 7.1i for the polarisation that absorbs most. By 5 eV that cross-section has risen further, to 61. The sphere's plasmon needs ε₁ near −3.5 and a small ε₂.", "From 2.53 eV to 3.28 eV, ε₁ is negative for one polarisation and positive for another, and that is the widest of several such stretches. But to count as hyperbolic it has to be larger in size than ε₂ in both, and no such range is 0.05 eV wide. Within that stretch it comes nearest at 3.10 eV, where ε is −3.8 + 21i across c and 6.1 + 32i along c."]}, "run_times": {"this_property": ["r²SCAN single point with independent-particle optics (8 atoms, 392 k-points, 196-point k-mesh for the optics, 84 bands, k·p interpolation between the k-points): 45 s on 4 vCPUs (AMD EPYC)."]}}